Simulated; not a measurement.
{"formula": "Pt5Ge", "space_group": "C2/m", "property": "optical response and colour of a metal", "method": {"name": "r²SCAN", "program": "dft", "known_error": "In our tests on 21 metals, its reflectance near 633 nm missed the measured one by 4 percentage points in the median, but by 19 to 28 in copper, TiN and AuAl₂, and in an earlier test by 38 in VN."}, "notes": ["The spectrum is that of independent particles, without local fields or spin–orbit coupling. The free electrons' damping isn't calculated, but taken as 0.1 eV. The transitions between bands are smeared by 0.1 eV, and their lifetimes, which would smooth peaks and dips, are left out.", "A reflectance is a flat surface's at normal incidence, and the colour is that of its mirror reflection in daylight. They and ε are means over polarisations. The film is free-standing and has that mean ε, and the sunlight is AM1.5G. The sphere is far smaller than the wavelength, and a value for a range is a mean over photon energy.", "The lowest plasmon is taken as the first energy at which ε₁ rises through zero with an ε₂ under 2, or under 5 if that zero is sharp. The strongest peak of energy loss can lie far higher. Over 8 eV ε₁ often grazes zero, so the plasmon can be many eV wide, and another zero could have counted. Its energy hasn't been tested against measurement."], "structure": {"cell": {"a": 5.582, "b": 7.629, "c": 8.688, "beta": 96.25}, "sites": [["Pt", "4g", 0, 0.1858, 0], ["Pt", "4i", 0.2554, 0, 0.5081], ["Pt", "4i", 0.3475, 0, 0.8542], ["Pt", "8j", 0.0313, 0.2409, 0.6743], ["Ge", "4i", 0.2259, 0, 0.2059]], "relaxed_in": "r²SCAN", "starting_structure": "a calculated one, made by putting other elements into a structure from the Materials Project or the Crystallography Open Database and relaxing it with the learned potential PET-OMat"}, "values": {"unscreened_plasma_energy_of_free_electrons_eV": 3.18, "least_unscreened_plasma_energy_over_polarisations_eV": 2.92, "polarisation_of_plasmon_and_onset": "in the direction in which the crystal conducts best", "lowest_plasmon_eV": 23.6, "interband_onset_eV": null, "reflectance_percent": {"450 nm": 56, "550 nm": 63, "633 nm": 65, "650 nm": 65}, "permittivity_at_633_nm": {"ε1": -9.3, "ε2": 25}, "interband_ε2": {"0.5 eV": 123, "0.75 eV": 73, "1 eV": 59, "1.25 eV": 51, "1.5 eV": 37, "2 eV": 24, "3 eV": 12, "5 eV": 7.9}, "plasmonic_quality_−ε1/ε2_at_633_nm": 0.37, "colour_CIELAB": {"L*": 84, "a*": 0, "b*": 6, "C*": 6}, "sunlight_absorbed_by_an_opaque_piece_percent": 33, "daylight_through_a_10_nm_film_percent": 20, "width_of_hyperbolic_range_eV": 0.0, "absorption_of_a_small_sphere_in_water_um2_per_um3": {"400 to 700 nm": 15, "700 to 1350 nm": 3.3}, "mean_interband_ε2_from_800_to_2500_nm": 64}, "ground_state": {"method": "r²SCAN", "program": "dft", "energy_above_hull_meV_per_atom": 16, "magnetic_order": "none"}, "notes_on_the_results": {"notes": ["The DFT code found the electrons' ground state again for the spectrum, with its own PAW datasets, at the structure that an earlier build had relaxed. The spectrum's ε₁ includes, at each photon energy, the part from the empty bands above those that are summed, and from the atoms' cores where their datasets allow that.", "The free electrons' plasma energy is 3.18 eV (3.5 at 14° from a, 3.0 along b and 2.9 at 20° from c). The plasmon is given for light polarised in the direction in which the crystal conducts best. That polarisation's ε₁ first rises through zero at 4.62 eV, but with an ε₂ of 8.1 that is too damped to count as a plasmon. The lowest zero that is sharp, or has little loss, is the plasmon at 23.60 eV.", "For light polarised in the direction in which the crystal conducts best, the ε₂ of the transitions between bands is already over 1 at 0.3 eV, the lowest energy that is looked at, so no onset is given. A clear window, in which it stays under 1 just above the plasmon, is looked for only where the plasmon lies under 5 eV.", "At 633 nm, depending on the polarisation, the reflectance runs from 63 to 66%, a contrast of 3 points.", "The absorption of a small sphere of it in water has no strong, clear peak between 0.5 and 5 eV, but rises to 58 μm² per μm³ by 5 eV. The sphere's plasmon needs ε₁ near −3.5 and a small ε₂.", "From 4.61 eV to 6.09 eV, ε₁ is negative for one polarisation and positive for another, and that is the widest of several such stretches. But to count as hyperbolic it has to be larger in size than ε₂ in both, and no such range is 0.05 eV wide. Within that stretch it comes nearest at 5.33 eV, where ε is −0.45 + 7.2i at 41° from c and 0.44 + 6.9i at 35° from a."]}, "run_times": {"this_property": ["r²SCAN single point with independent-particle optics (12 atoms, 324 k-points, 108 empty bands, k·p interpolation between the k-points): 55 s on 16 vCPUs (Intel Xeon)."]}}